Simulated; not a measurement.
{"formula": "Mn2Pd9Al", "space_group": "P4/mmm", "property": "relaxed structure and formation energy", "method": {"name": "r²SCAN", "program": "dft", "known_error": "On magnetic metals in our tests, it missed measured formation enthalpies by 0.08 eV per atom and volumes by 2% on average. Its competing phases and elements may have used any of our builds. Put on one zero, their energies agreed within 0.13 meV per atom in nine of ten, but about one magnetic run in fifty ended in another state."}, "notes": ["The hull is built from a list of measured and predicted phases of these elements, in the same method. Most of those were relaxed by a learned potential and then loosely by DFT, which in a few left the potential's cell as it was.", "In our tests the cohesive energies of 22 transition metals missed by 0.4 eV per atom on average, and a compound carries its elements' errors in proportion.", "The states at the Fermi level are averaged over about 0.1 eV.", "A label such as Pd1 counts that element's sites, in the structure's order.", "The formation energy is relative to antiferromagnetic δ-Mn (lower in r²SCAN than its usual form), fcc Pd (ferromagnetic in r²SCAN, unlike the real metal; the moments lower that metal by about 10 meV per Pd atom) and fcc Al.", "Our list of phases has no other structure of this formula, so none was compared.", "r²SCAN can give a metal moments that are too large, or that the real one lacks, and can choose the wrong order."], "caution": "Some of these results are doubtful; see the notes after them.", "values": {"formation_energy_eV_per_atom": -0.443, "energy_above_hull_meV_per_atom": 17, "cohesive_energy_eV_per_atom": 4.36, "band_gap_eV": 0.0, "states_at_fermi_level_per_eV_per_atom": 0.78, "unenhanced_sommerfeld_coefficient_mJ_per_K2_per_mol_of_atoms": 1.83, "density_g_per_cm3": 10.29, "volume_Å3_per_atom": 14.71, "magnetic_order": "antiferromagnetic", "kind_of_order_is_decided_in_this_method": false, "net_moment_μB_per_formula_unit": 0.0, "dimensions_of_bonding": 3, "is_polar": false, "nearest_neighbours_Å": {"Pd–Al": 2.72, "Pd–Pd": 2.72, "Mn–Pd": 2.76}, "neighbours": {"Mn": "12 Pd at 2.76 Å [cuboctahedron]", "Pd1": "8 Pd at 2.72 Å and 4 Al at 2.76 Å [cuboctahedron]", "Pd2": "8 Pd at 2.76 Å and 4 Mn at 2.76 Å [cuboctahedron]", "Pd3": "8 Pd at 2.76 Å and 4 Mn at 2.76 Å [cuboctahedron]", "Pd4": "8 Pd (2 at 2.72 and 6 at 2.76 Å), 2 Al at 2.72 Å and 2 Mn at 2.76 Å [cuboctahedron]", "Al": "12 Pd (8 at 2.72 and 4 at 2.76 Å) [cuboctahedron]"}, "shortest_distances_of_other_pairs_Å": {"Mn–Al": 3.85, "Mn–Mn": 3.9, "Al–Al": 3.9}, "lowest_mixture_of_other_formulas": [{"formula": "MnPd3", "space_group": "I4/mmm", "share_of_atoms": 0.667, "formation_energy_eV_per_atom": -0.364, "structure_is_from": "the Materials Project"}, {"formula": "Pd13Al5", "space_group": "C2/m", "share_of_atoms": 0.25, "formation_energy_eV_per_atom": -0.714, "structure_is_by_analogy": true}, {"formula": "Pd5Al", "space_group": "Pnma", "share_of_atoms": 0.083, "formation_energy_eV_per_atom": -0.463, "structure_is_from": "the Materials Project"}], "energy_above_that_mixture_meV_per_atom": 17}, "structure": {"cell": {"a": 3.901, "c": 11.601}, "sites": [["Mn", "2g", 0, 0, 0.3318], ["Pd", "1c", 0.5, 0.5, 0], ["Pd", "2e", 0, 0.5, 0.5], ["Pd", "2h", 0.5, 0.5, 0.332], ["Pd", "4i", 0, 0.5, 0.1632], ["Al", "1a", 0, 0, 0]], "relaxed_in": "r²SCAN", "before_relaxation": {"source": "a guess, made by putting other elements into a known structure and scaling its cell", "space_group": "P4/mmm", "cell": {"a": 3.896, "c": 11.699}, "sites": [["Mn", "2g", 0, 0, 0.3374], ["Pd", "1c", 0.5, 0.5, 0], ["Pd", "2e", 0, 0.5, 0.5], ["Pd", "2h", 0.5, 0.5, 0.3393], ["Pd", "4i", 0, 0.5, 0.1783], ["Al", "1a", 0, 0, 0]]}}, "notes_on_the_results": {"notes": ["DFT reaches this structure both by itself and after a learned potential has taken the relaxation's first steps. No distortion of lower symmetry was looked for, except any that an order of spins or orbitals brings, so the crystal may be unstable against one.", "The magnetic order is undecided, since the lowest states are too close to rank with confidence."]}, "run_times": {"relaxation_and_ground_state": ["The learned potential PET-OMat, first guess at the structure, which DFT may not use (12 atoms): 7 s on 4 vCPUs (Intel Xeon).", "r²SCAN single point, 4 runs (12 atoms, spin-polarised): from 15 s (50 k-points) to 73 s (256 k-points, light settings) on 4 vCPUs (Intel Xeon), summing to 2.2 min.", "r²SCAN single point, 14 runs (spin-polarised): from 11 s to 71 s (both of those: 24 atoms, 128 k-points, light settings) on 16 vCPUs, summing to 6.4 min.", "r²SCAN relaxation, 2 runs (12 atoms, spin-polarised): 8 s (100 k-points, 5 steps) and 13 s (200 k-points, 6 steps) on 16 vCPUs (AMD EPYC).", "r²SCAN single point with band energies (24 atoms, 324 k-points, bands at 77 k-points, spin-polarised): 96 s on 16 vCPUs (Intel Xeon).", "Together these used 2.4 vCPU-hours."]}}